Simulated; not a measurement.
{"formula": "IrSi", "space_group": "Pnma", "property": "vacancy", "of": {"defect": "Si vacancy", "charge": 0}, "method": {"name": "r²SCAN supercell, relaxed in a fixed cell", "program": "dft", "known_error": "In 25 pure metals the vacancy's energy was 0.3 eV from the measured one on average and up to 1.1 eV off; no alloy or metallic compound was checked, and of magnetic compounds only two oxides, whose O vacancies were 0.3 and 0.9 eV too high."}, "notes": ["It is in a supercell of 64 atoms that repeats every 10.6 Å.", "In the compound the chemical potential of Si is at most its element's, and wherever it is lower, the vacancy costs less by as much.", "The values leave out spin–orbit coupling."], "caution": "The crystal's structure or ground state is in some doubt; see the notes after the results.", "values": {"formation_energy_with_its_atom_put_in_its_element_eV": 3.22, "the_same_with_no_atom_moved_eV": 4.04, "element_as": "Si (space group Fd-3m)", "change_of_net_moment_muB": 0.0}, "structure": {"cell": {"a": 5.542, "b": 3.251, "c": 6.272}, "sites": [["Ir", "4c", 0.0013, 0.25, 0.2053], ["Si", "4c", 0.1813, 0.25, 0.5631]], "relaxed_in": "r²SCAN", "starting_structure": "a measured one from the Crystallography Open Database"}, "ground_state": {"method": "r²SCAN", "program": "dft", "energy_above_hull_meV_per_atom": 0, "magnetic_order": "none"}, "notes_on_the_results": {"notes": ["Relaxing moves the nearest atoms: 6 Ir by 0.04 to 0.17 Å outwards; 2 Si by 0.18 Å inwards on average.", "A learned potential (PET-OMat) gave DFT its first guess, and found no other low minimum by pushing the atoms around this vacancy.", "The remaining notes are on the crystal's structure and ground state.", "Learned potentials relaxed some other structures of this formula and put them higher, and DFT didn't calculate them, so one may still be lower."]}, "run_times": {"this_property": ["The learned potential PET-OMat, relaxations of a supercell with a vacancy (63 atoms, 1 defect position): 41 s on 16 vCPUs (AMD EPYC).", "r²SCAN relaxation in a fixed cell, 2 runs (3×3×3 k-mesh): 4.1 min (64 atoms, 4 steps) and 16 min (63 atoms, 6 steps) on 16 vCPUs.", "r²SCAN single point, 6 runs: from 11 s (8 atoms, 1,536 k-points) to 6.4 min (63 atoms, 192 k-points) on 16 vCPUs, summing to 20 min.", "r²SCAN single point (8 atoms, 216 k-points): 8 s on 4 vCPUs (Intel Xeon).", "Together these used 11 vCPU-hours.", "Its runs, timed or not, include those on the perfect crystal, but not any shared ones behind its element's energy."]}}